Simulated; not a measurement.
{"series": "Zn(C2H5)(hfac)* (hfac is hexafluoroacetylacetonate, C5HO2F6), on the clean faces of conductors", "what_changes": "the face", "about": "These values are gathered from the members' own records, and the series may have further members that aren't given here. A pair of members is compared in the methods that have both. The methods disagree on it if two put it in opposite orders, each by more than any stated margin, and it's otherwise too close to tell if one is within that margin. Signs are counted likewise. A percentage is null where the mean size is within the margin. Agreement between methods doesn't show that they're right.", "quantities": [{"quantity": "the energy of Zn(C2H5)(hfac)(g) → Zn(C2H5)(hfac)*, in eV", "methods_and_checks": ["Plane-wave PAW DFT. rev-vdW-DF2 made the structures and vibrations, from starts that learned potentials proposed, and r²SCAN+rVV10, optB88-vdW and RPBE are single points on those structures. optB88-vdW is close kin to rev-vdW-DF2, so their agreement shows little, and RPBE has no dispersion, so it binds large fragments too weakly. A star marks what is adsorbed. Each fragment is alone in its cell on a clean face, where a film that grows is crowded and rough. Energies are electronic, with no zero-point energy unless they say so. Against 9 binding energies of H, O and small molecules on Ru, Rh and Ir, derived from measurements, the mean absolute error was 0.33 eV (29% of the mean size) in rev-vdW-DF2, 0.49 (43%) in r²SCAN+rVV10, 0.33 (29%) in optB88-vdW and 0.29 (25%) in RPBE. In rev-vdW-DF2, all of them were too strong. RPBE's error is mostly that of NH₃ and two alkanes, which it binds too weakly or not at all. In rev-vdW-DF2, 7 differences between them of over 0.2 eV (0.61 on average) were 25% off, and 100% had the right sign. So rev-vdW-DF2 missed our pass mark (0.2 eV and 25%, with differences under 50% off and 85% right in sign). Trends between faces are barely tested. No measured case had a halogen, a precursor or a large ligand, or was on Mo or a compound. In all 26 whole reactions that were checked against tabulated enthalpies (of metal halides, carbonyls and RuO₄), all four methods put the way from the gaseous precursor to the film too far uphill, by a mean 1.6 to 1.9 eV a molecule (47% to 57% of the mean size). Their spread doesn't show this error, and how it's shared among the steps is unknown."], "members": [{"member": "Cu(111)", "rev-vdW-DF2": -1.12, "r²SCAN+rVV10": -1.6, "optB88-vdW": -1.38, "RPBE": 0.45}, {"member": "Ir(111)", "note": "In DFT 1 of its 4 starts didn't stay whole, and the lowest of those became Zn(hfac)* + C2H5*, so this minimum may be a high and short-lived one, whose energy is no guide to how strongly the face binds it.", "rev-vdW-DF2": -2.58, "r²SCAN+rVV10": -3.47, "optB88-vdW": -2.6, "RPBE": 0.1}, {"member": "Rh(111)", "rev-vdW-DF2": -2.57, "r²SCAN+rVV10": -3.38, "optB88-vdW": -2.66, "RPBE": 0.13}, {"member": "Ru(0001)", "rev-vdW-DF2": -2.95, "r²SCAN+rVV10": -3.69, "optB88-vdW": -2.99, "RPBE": -0.13}], "agreement": {"margin": 0.05, "all methods but RPBE": {"on_each_member's_sign": {"agree": 4, "disagree": 0}, "on_each_pair's_order": {"agree": 5, "disagree": 1}}, "all methods": {"on_each_member's_sign": {"agree": 1, "disagree": 3}, "on_each_pair's_order": {"agree": 5, "disagree": 1}}, "r²SCAN+rVV10 against rev-vdW-DF2": {"on_each_member's_sign": {"agree": 4, "disagree": 0}, "on_each_pair's_order": {"agree": 5, "disagree": 0, "too_close_to_tell": 1}, "mean_difference": -0.73, "mean_absolute_difference_as_percent_of_the_mean_size": 31.7, "mean_absolute_difference_in_changes_between_members_as_percent_of_their_mean_size": 23.6}, "optB88-vdW against rev-vdW-DF2": {"on_each_member's_sign": {"agree": 4, "disagree": 0}, "on_each_pair's_order": {"agree": 5, "disagree": 0, "too_close_to_tell": 1}, "mean_difference": -0.103, "mean_absolute_difference_as_percent_of_the_mean_size": 4.4, "mean_absolute_difference_in_changes_between_members_as_percent_of_their_mean_size": 14.0}, "RPBE against rev-vdW-DF2": {"on_each_member's_sign": {"agree": 1, "disagree": 3}, "on_each_pair's_order": {"agree": 5, "disagree": 0, "too_close_to_tell": 1}, "mean_difference": 2.44, "mean_absolute_difference_as_percent_of_the_mean_size": 106.0, "mean_absolute_difference_in_changes_between_members_as_percent_of_their_mean_size": 68.5}}}]}